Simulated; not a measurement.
{"what": "The passage of one Mo atom through monolayer 1H-MoS₂ with a 21.8° tilt boundary of pentagons and heptagons, with S–S bonds.", "series": ["Metals through monolayer 1H-MoS₂ with a 21.8° tilt boundary of pentagons and heptagons, with S–S bonds (the metal changes)", "Mo through openings in monolayer 1H-MoS₂ (the opening changes)"], "method": "Plane-wave PAW DFT in our DFT code, with a smooth cutoff about 450 eV, Gaussian smearing of 0.01 eV, a dipole correction and a search for lower electronic states at each minimum and top. Structures, and every value that names no other method, are from r²SCAN+rVV10 on Γ alone, at its own lattice constant. The values of HSE06+rVV10, rev-vdW-DF2, RPBE are single points at those structures, and not their own minima or saddles. HSE06's rVV10 has our DFT code's own fitted damping. RPBE has no dispersion. Each value under energies includes the change that r²SCAN+rVV10 gave on a Γ-centred 3×3 k-mesh. The periodic cell is neutral, with one guest, and the sheet free-standing, with no substrate, metal film or field. Energies are static, with no zero-point or thermal terms, and with collinear spin and no spin–orbit coupling.", "search": "The learned potential PET-MAD-S 1.6 proposed the structures: it dropped the atom on up to ten spots of each face (or of one, where they're alike) and put it at 16 random places in the sheet, all within 2.6 Å of the defect's middle. The minima and tops given here were then relaxed in r²SCAN+rVV10, with every atom free and the cell fixed, the tops by a climbing elastic band. The atom was also dropped into the widest channel in r²SCAN+rVV10 itself. The path is the lowest over all those hops, which may be joined through copies by symmetry. Hops that looked far lower than the highest weren't climbed. No path was tried on which the atom stays behind in place of one of the sheet's, so a lower route may exist.", "lab_check": "The barriers are unchecked, as we found no measured one for a metal's passage through a known opening. Against related measurements, mostly on supported sheets or bulk crystals, r²SCAN+rVV10 missed two of our marks. Taking a top under the free atom's energy plus 0.3 eV as passable, it gave 4 of 5 reported outcomes (3 of them inferred with DFT's help), but not the only one that was blocked, Au at bilayer silica. For K on graphene it gave a binding 46% (0.46 eV) stronger, and a height just over 7% lower, than those on graphite, against marks of 25% and 7%. It met our marks on 6 bond lengths in graphene's holes (1.2% off on average; 4 are EXAFS fits of N-doped carbon powders) and on adatoms' sites and magnetism (5 of 6 right, but not Co's site).", "known_errors": "The search can miss a lower path or minimum. A second one, with other random starts and twice the effort, moved 5 of 58 random cases' barriers by over 0.1 eV: one down by 0.4 eV (53%), and four up by 8 to 14%. Another learned potential led DFT to a barrier over 0.1 eV lower in 2 of 27 (by 4 to 5%), and to such a deeper minimum in 1 of 28 (by 7% of its binding). Cells about twice as large moved 10 barriers by 0.05 eV on average (1.5% of their mean, but 45% of the smallest), and their binding energies by up to 7%, though the cases that depend most on the k-mesh weren't among them. In 4 cases VASP, on the same structures, differed by up to 0.02 eV in the barrier (at most 8%) and up to 0.13 eV in the binding energy (29% of that one).", "definitions": "A minimum counts if the guest has pulled none of the sheet's atoms from its place and lies within 3.4 Å of the defect's axis, or else only where no other was found. A landing is the lowest such one that an atom dropped from that side relaxed into, which can lie within the sheet, or at which the proposed paths stopped at over 2.1 Å from the middle on that side, if the way from there has the same top. A barrier is the path's top over that landing, so it leaves out the energy to get away again afterwards. The binding energy is the free atom's and the empty sheet's, less that of the deepest minimum that counts, which needn't lie on the path. A height is over the sheet's middle plane, as that lies about the atom. The solid metal is bcc Mo.", "empty_sheet": {"cell": "Mo40S80", "unstrained_lattice_constant_A": 3.172, "faces_are_alike": true, "widest_straight_channel_radius_to_the_nuclei_A": 2.02, "cell_moment_muB": {"r²SCAN+rVV10": 0.0, "HSE06+rVV10": 0.0, "rev-vdW-DF2": 0.0, "RPBE": 0.0}, "highest_filled_and_lowest_empty_level_from_the_upper_vacuum_eV": {"r²SCAN+rVV10": [-5.43, -5.31], "HSE06+rVV10": [-5.77, -5.17]}, "about": "The cell holds two opposed boundaries, 10.5 Å apart, and its sides were relaxed before the guest came. The second has the other element's like bonds, and the levels can be its."}, "free_atom_moment_muB": {"r²SCAN+rVV10": 6.0, "HSE06+rVV10": 6.0, "rev-vdW-DF2": 6.0, "RPBE": 6.0}, "outcome": "From above the atom relaxes as far as it does from below, so no barrier was found on the way in. What holds it back is the depth of its minimum. In r²SCAN+rVV10 the opening holds the atom 6.0 eV more tightly than the perfect sheet does, so getting away costs more than passing.", "energies": {"barrier_from_above_eV": {"r²SCAN+rVV10": 0.0}, "binding_energy_eV": {"r²SCAN+rVV10": 7.17, "HSE06+rVV10": 7.77, "rev-vdW-DF2": 7.87, "RPBE": 6.39}, "deepest_minimum_over_the_solid_metal_eV": {"r²SCAN+rVV10": -1.17}, "deepest_minimum_over_an_adatom_on_the_perfect_sheet_eV": {"r²SCAN+rVV10": -5.99, "HSE06+rVV10": -6.56, "rev-vdW-DF2": -6.16, "RPBE": -5.57}}, "agreement": {"binding_energy": "The 4 functionals span 1.48 eV (21% of r²SCAN+rVV10's value), and agree on the sign."}, "landing_from_above": {"height_A": 0.0, "nearest_neighbours_A": {"S": [2.34, 2.34, 2.37, 2.37, 2.66, 2.66], "Mo": [2.54, 2.85, 2.89, 3.13, 3.14]}, "guest_hirshfeld_moment_muB": 0.0, "guest_bader_charge_e": 1.16, "sheet_bonds_opened": ["S–S from 2.07 to 2.89 Å", "S–S from 2.07 to 2.89 Å"], "largest_move_of_a_sheet_atom_A": 0.61, "cell_moment_muB": {"r²SCAN+rVV10": 2.0, "HSE06+rVV10": 0.0, "rev-vdW-DF2": 2.0, "RPBE": 2.0}, "about_the_moments": "On the finer k-mesh r²SCAN+rVV10 gives the cell 0.0 μB, so these moments, and the splitting of any levels, come partly from the coarser one.", "highest_filled_and_lowest_empty_level_from_the_upper_vacuum_eV": {"r²SCAN+rVV10": [-5.51, -5.43], "HSE06+rVV10": [-5.82, -5.39]}}, "structures": {"about": "Cartesian positions in Å, from r²SCAN+rVV10, of the guest and of 24 of the sheet's atoms about its way.", "cell": [[16.932, 0.0, 0.0], [0.0, 20.971, 0.0], [0.0, 0.0, 17.0]], "empty": ["Mo -0.55 2.23 0.00", "S -1.19 3.98 1.54", "S -1.19 3.98 -1.54", "S -1.87 1.04 1.67", "S -1.87 1.04 -1.67", "S 1.22 1.80 1.53", "S 1.22 1.80 -1.53", "Mo 2.41 3.28 0.00", "Mo -0.55 -2.23 0.00", "S 1.22 -1.80 1.53", "S 1.22 -1.80 -1.53", "S -1.87 -1.04 1.67", "S -1.87 -1.04 -1.67", "S -1.19 -3.98 1.54", "S -1.19 -3.98 -1.54", "S -4.79 0.00 1.56", "S -4.79 0.00 -1.56", "Mo 2.41 -3.28 0.00", "Mo -3.67 1.41 0.00", "Mo 1.90 0.00 0.00", "S 3.68 0.00 1.56", "S 3.68 0.00 -1.56", "Mo -3.67 -1.41 0.00", "S -4.27 -3.06 -1.59"], "landing_from_above": ["Mo -0.82 -0.27 0.00", "Mo -0.43 2.59 0.00", "S -1.11 4.26 1.56", "S -1.11 4.26 -1.56", "S -1.61 1.30 1.58", "S -1.61 1.30 -1.58", "S 1.36 2.02 1.53", "S 1.36 2.02 -1.53", "Mo 2.54 3.44 0.00", "Mo -0.73 -2.81 0.00", "S 0.97 -1.58 1.46", "S 0.97 -1.58 -1.46", "S -1.93 -1.56 1.60", "S -1.93 -1.56 -1.60", "S -1.31 -4.44 1.59", "S -1.31 -4.44 -1.59", "S -4.58 -0.01 1.56", "S -4.58 -0.01 -1.56", "Mo 2.25 -3.24 0.00", "Mo -3.44 1.44 0.00", "Mo 1.99 0.23 0.00", "S 3.71 0.10 1.59", "S 3.71 0.10 -1.59", "Mo -3.68 -1.58 0.00", "S -4.39 -3.20 -1.58"]}, "run_times": ["relaxation with r²SCAN+rVV10 in our DFT code (3 atoms): 6 s on 8 vCPUs (AMD EPYC).", "starting structures, relaxed by the learned potential PET-MAD-S 1.6 (120 atoms): 83 s on 4 vCPUs (AMD EPYC).", "relaxation with r²SCAN+rVV10 in our DFT code (120 atoms): 51 s on 16 vCPUs (AMD EPYC).", "r²SCAN+rVV10 relaxations in our DFT code, with searches for lower electronic states, 6 runs (120 to 121 atoms): 254 to 2,213 s each on 16 vCPUs (AMD EPYC).", "a search for resting places and paths, by the learned potential PET-MAD-S 1.6 (121 atoms): 551 s on 8 vCPUs (AMD EPYC).", "single points in our DFT code, with searches for lower electronic states, by r²SCAN+rVV10, rev-vdW-DF2, RPBE, 3 runs (1 to 121 atoms): 29 to 1,877 s each on 16 vCPUs (AMD EPYC).", "HSE06+rVV10 single point in our DFT code, started from r²SCAN+rVV10's, with searches for lower electronic states, 3 runs (1 to 121 atoms): 16 to 137 s each on one H200.", "r²SCAN+rVV10 relaxation of the solid metal in our DFT code (1 atoms): 9 s on 8 vCPUs (AMD EPYC)."]}